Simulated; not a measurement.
{"formula": "Mg3In2S6", "space_group": "R3", "property": "relaxed structure and formation energy", "method": {"name": "r²SCAN+rVV10", "program": "dft", "known_error": "On compounds with a large volume per atom in our tests, it missed measured formation enthalpies by 0.06 eV per atom and volumes by 1.7% on average. Its competing phases and elements may have used one too. Put on one zero, their energies agreed within 0.13 meV per atom in nine of ten, but about one magnetic run in fifty ended in another state."}, "notes": ["A learned potential took the relaxation's first steps, and DFT finished it. No distortion of lower symmetry was looked for, except any that an order of spins or orbitals brings, so the crystal may be unstable against one.", "The hull is built from a list of measured and predicted phases of these elements, in the same method. Most of those were relaxed by a learned potential and then loosely by DFT, which in a few left the potential's cell as it was.", "A label such as In1 counts that element's sites, in the structure's order.", "The formation energy is relative to hcp Mg, fcc In and orthorhombic S₈.", "Our list of phases has no other structure of this formula, so none was compared.", "The gap in r²SCAN+rVV10 is typically 20 to 30% too narrow, by our tests."], "values": {"formation_energy_eV_per_atom": -1.211, "energy_above_hull_meV_per_atom": 78, "cohesive_energy_eV_per_atom": 3.87, "band_gap_eV": 2.06, "gap_is_direct": true, "least_direct_gap_eV": 2.06, "density_g_per_cm3": 3.07, "volume_Å3_per_atom": 24.35, "magnetic_order": "none", "dimensions_of_bonding": 3, "is_polar": true, "nearest_neighbours_Å": {"Mg–S": 2.36, "In–S": 2.47}, "neighbours": {"Mg": "4 S (1 at 2.36, 2 at 2.47 and 1 at 2.48 Å) [MgS₄ tetrahedron, angles 103 to 113°]", "In1 and In2": "4 S at 2.47 to 2.52 Å [InS₄ tetrahedron, angles 106 to 113°]", "S1 and S2": "3 Mg at 2.47 to 2.48 Å and 1 In at 2.49 to 2.52 Å", "S3": "3 Mg at 2.36 Å", "S4": "2 In at 2.47 Å and 1 Mg at 2.47 Å"}, "shortest_distances_of_other_pairs_Å": {"Mg–In": 3.85, "Mg–Mg": 3.85}, "lowest_mixture_of_other_formulas": [{"formula": "MgIn2S4", "space_group": "Fd-3m", "share_of_atoms": 0.636, "formation_energy_eV_per_atom": -1.055, "structure_is_from": "the Materials Project"}, {"formula": "MgS", "space_group": "Fm-3m", "share_of_atoms": 0.364, "formation_energy_eV_per_atom": -1.699, "structure_is_from": "the Materials Project"}], "energy_above_that_mixture_meV_per_atom": 78}, "structure": {"cell": {"a": 6.942, "c": 19.256}, "sites": [["Mg", "9b", 0.0017, 0.321, 0], ["In", "3a", 0, 0, 0.1631], ["In", "3a", 0, 0, 0.5002], ["S", "3a", 0, 0, 0.294], ["S", "3a", 0, 0, 0.6294], ["S", "3a", 0, 0, 0.9594], ["S", "9b", 0.0149, 0.3456, 0.4613]], "relaxed_in": "r²SCAN+rVV10", "before_relaxation": {"source": "a calculated one, made by putting other elements into a structure from the Materials Project or the Crystallography Open Database and relaxing it with the learned potential PET-OMat", "space_group": "R3", "cell": {"a": 7.036, "c": 19.549}, "sites": [["Mg", "9b", 0.0037, 0.3217, 0], ["In", "3a", 0, 0, 0.1627], ["In", "3a", 0, 0, 0.501], ["S", "3a", 0, 0, 0.2933], ["S", "3a", 0, 0, 0.6299], ["S", "3a", 0, 0, 0.9613], ["S", "9b", 0.0103, 0.3404, 0.4607]]}}, "notes_on_the_results": {"notes": ["Through its 4 S, Mg shares corners with 6 Mg (Mg–S–Mg 110 to 112°) and 4 In. Through its 4 S, each In shares corners with 6 Mg and 3 In (In–S–In 109°).", "No moments survive from a start with parallel spins.", "The band gap is direct, at Γ."]}, "run_times": {"relaxation_and_ground_state": ["The learned potential PET-MAD, first guess at the structure, which DFT may not use (11 atoms): 12 s on 4 vCPUs (AMD EPYC).", "r²SCAN+rVV10 single point, 2 runs (11 atoms): 10 s (50 k-points, spin-polarised) and 38 s (162 k-points) on 4 vCPUs (AMD EPYC).", "r²SCAN+rVV10 relaxation (11 atoms, 50 k-points, 6 steps): 14 s on 4 vCPUs (Intel Xeon 6975P-C).", "r²SCAN+rVV10 single point with band energies, 2 runs (11 atoms, 50 k-points): 13 s (bands at 40 k-points) and 20 s (bands at 3 k-points) on 4 vCPUs.", "Together these used 7.1 vCPU-minutes."]}}